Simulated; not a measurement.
{"formula": "Zr2RuPtSb2", "space_group": "I-42d", "property": "large polarons", "method": {"name": "r²SCAN, by Fröhlich's model and Feynman's solution of it, from the band masses, the Born charges and the vibrations at Γ", "program": "dft", "known_error": "In our tests on six simple semiconductors and halides, the electrons' coupling lay within 20% of the value that follows from measurements in five (listed by Devreese, arXiv:cond-mat/0004497) and was half of it in CuCl (whose measured phonon we took from memory), and holes, edges of d or f bands and compounds of Pb, Bi or Po weren't tested."}, "notes": ["Spin–orbit coupling is left out. Where an edge is made of the levels of Pt or Sb, other than s levels, it can change that carrier's mass severalfold, and the other values change with the mass.", "Masses are in electron masses, at the polar phonons' energy from each band edge, and α is the Fröhlich coupling. The model leaves out short-range forces, which can trap a carrier whatever its α.", "Here k is in the reciprocal vectors of the cell that is given.", "The remaining notes are on the crystal's structure and ground state.", "The gap in r²SCAN is typically 20 to 30% too narrow, by our tests."], "caution": "Some of these results are doubtful; see the notes after them.", "structure": {"cell": {"a": 6.347, "c": 12.655}, "sites": [["Zr", "8d", 0.2464, 0.25, 0.125], ["Ru", "4a", 0, 0, 0], ["Pt", "4b", 0, 0, 0.5], ["Sb", "8d", 0.7597, 0.25, 0.125]], "relaxed_in": "r²SCAN", "starting_structure": "a calculated one from the Open Quantum Materials Database"}, "values": {"electron_frohlich_coupling": 0.487, "electron_polaron_binding_meV": 14, "electron_polaron_mass_m_e": 1.3, "hole_frohlich_coupling": null, "hole_polaron_binding_meV": null, "hole_polaron_mass_m_e": null, "mean_longitudinal_polar_phonon_meV": 30}, "ground_state": {"method": "r²SCAN", "program": "dft", "energy_above_hull_meV_per_atom": 0, "magnetic_order": "none"}, "notes_on_the_results": {"notes": ["ε∞ is 16.05 and ε₀ is 23.5, and 1/ε∞ − 1/ε₀, as a mean over directions, is 0.0197. The longitudinal polar modes that screen most lie between 26 and 31 meV.", "Electrons, at a point near k = (0, 0, 0.83): the conductivity mass is 1.2, and α uses ⟨√m⟩² = 1.3. Summed over the polar modes, α is 0.49, and with a mean phonon of 30 meV the length √(ħ/2mω) is 9.9 Å. The polaron is bound by 14.5 meV, and its mass is 1.3. With the band's anisotropy, the coupling adds to the polaron's mass, to first order, as α = 0.55 would in a round band. By direction and band, the masses run from about 0.91 to 5.1 or more, so one mass stands for them only roughly.", "Holes, at Γ: the conductivity mass is 0.68, and α uses ⟨√m⟩² = 0.80, over 3 bands. Summed over the polar modes, α is 0.38, and with a mean phonon of 30 meV the length √(ħ/2mω) is 12.7 Å. The polaron is bound by 11.3 meV, and its mass is 0.72. By direction and band, the masses run from about 0.19 to 3.8 or more, so one mass stands for them only roughly. None of these numbers for the holes counts as a value, since in r²SCAN another valley at a point near k = (0.49, 0.49, 0.03), or a flat stretch of the band, lies within 0.05 eV of their edge, and the model leaves that out.", "Each band within 0.12 eV of an edge is calculated out to 0.4 Å⁻¹ from it, and interpolated smoothly between the calculated directions. The conductivity mass is from the carriers' mean squared speed in those bands, by Boltzmann's weights. Their kT is set to two fifths of the phonons' energy, so that a parabolic band's current would be carried at that energy.", "For the coupling and the range of masses, a band is taken as a parabola in each direction, which understates α and the polaron's mass where it flattens further out. Where it doesn't reach the phonons' energy, the parabola is fitted where it comes nearest to that, and is rough. In the coupling, a split-off band counts by its Boltzmann factor at 300 K, or is left out if it's over 0.04 eV away and flat in some direction. A polaron's mass is the conductivity mass times the factor that Feynman's whole solution gives for the ellipsoid that best fits its band.", "With so narrow a calculated gap, ε∞ and a light band's mass can be far off, and the polarons' values with them."]}, "run_times": {"this_property": ["r²SCAN DFPT Γ-point phonons, permittivity and Born charges with their ground state (12 atoms, 75 k-points, further k-points of its own for the field's response): 34 s on 16 vCPUs (AMD EPYC).", "r²SCAN single point with band energies, 5 runs (12 atoms, 36 k-points): from 9 s (bands at 1 k-point) to 38 s (bands at 49 k-points) on 4 vCPUs (Intel Xeon), summing to 2.2 min.", "Together these used 18 vCPU-minutes."]}}